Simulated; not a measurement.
{"formula": "Ba2Ga3Sn", "space_group": "Fmmm", "property": "Bader charges", "method": {"name": "r²SCAN, with Bader's analysis of the density", "program": "our DFT code", "known_error": "In our tests on over 100 crystals, our DFT code's and VASP's mean charges of an element differed by 0.01 e in the median, and by about 0.3 e at most, in perchlorates, where our DFT code's match a calculation with all the electrons."}, "notes": ["A Bader charge is not an oxidation state: in a salt it's usually smaller, and in an alloy it also counts how the atoms share the space.", "Our own script averages the atoms' charges, and gives any maximum of the density on a bond between two like atoms of a non-metal or metalloid to those atoms.", "Electrons between the atoms, as in an electride, count as an atom's unless the density has a maximum there.", "The values leave out spin–orbit coupling."], "structure": {"cell": {"a": 9.021, "b": 10.358, "c": 15.627}, "sites": [["Ba", "8f", 0.25, 0.25, 0.25], ["Ba", "8h", 0, 0.241, 0], ["Ga", "8i", 0, 0, 0.3414], ["Ga", "16n", 0.2388, 0, 0.4204], ["Sn", "8i", 0, 0, 0.168]], "relaxed_in": "r²SCAN", "starting_structure": "a calculated one from the Alexandria database"}, "values": {"mean_charges_e": {"Ba": 1.25, "Ga": -0.54, "Sn": -0.88}, "mean_basin_volumes_Å3": {"Ba": 30.1, "Ga": 28.3, "Sn": 37.5}}, "ground_state": {"method": "r²SCAN", "program": "our DFT code", "energy_above_hull_meV_per_atom": 0, "magnetic_order": "none"}, "run_times": {"this_property": ["Our DFT code, r²SCAN single point with Bader charges (12 atoms, 245 k-points): 14 s on 16 vCPUs (AMD EPYC)."]}}